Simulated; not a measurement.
{"formula": "SrIrO4", "space_group": "C2/c", "property": "effective masses", "method": {"name": "r²SCAN without spin–orbit coupling or phonons, as the bare bands' conductivity masses, averaged over each edge's carriers at 300 K", "program": "The DFT code and BoltzTraP2 26.3.1"}, "notes": ["A carrier's mass is the harmonic mean over directions.", "The distance to the next band is the least at one k-point, among the states within 0.1 eV of the edge.", "Spin–orbit coupling on its heavy atoms can change the masses markedly.", "The moments are held in their order, which a real crystal may have lost at 300 K. Another order, even of nearly the same energy, can halve or double a heavy mass.", "The remaining notes are on the crystal's structure and ground state.", "The magnetic orders were compared without spin–orbit coupling, which is strong on Ir, and can change which is lowest.", "r²SCAN can choose the wrong magnetic order, or give one to a crystal that really has none."], "caution": "Some of these results are doubtful; see the notes after them.", "values": {"electron_mass_mₑ": 2.5, "electron_masses_by_direction_mₑ": {"at 25° from c": 1.5, "along b": 3.5, "at 25° from the normal to the bc plane": 4.2}, "electron_density_of_states_mass_mₑ": 2.4, "effective_density_of_conduction_states_at_300_K_per_cm3": 9.1e+19, "conduction_bottom_at": "Γ", "distance_to_the_next_conduction_band_of_its_spin_eV": 0.3, "hole_mass_mₑ": 5.1, "hole_masses_by_direction_mₑ": {"along b": 4.6, "at 12° from a": 4.6, "at 12° from the normal to the ab plane": 6.5}, "hole_density_of_states_mass_mₑ": 5.9, "effective_density_of_valence_states_at_300_K_per_cm3": 3.6e+20, "valence_top_at": "Γ", "distance_to_the_next_valence_band_of_its_spin_eV": 0.02}, "structure": {"cell": {"a": 5.437, "b": 13.101, "c": 5.071, "beta": 91.57}, "sites": [["Sr", "4e", 0, 0.1659, 0.25], ["Ir", "4e", 0, 0.4326, 0.25], ["O", "8f", 0.1864, 0.4551, 0.5762], ["O", "8f", 0.2239, 0.3346, 0.1533]], "relaxed_in": "r²SCAN", "starting_structure": "a calculated one from the Alexandria database"}, "ground_state": {"method": "r²SCAN", "program": "dft", "energy_above_hull_meV_per_atom": 21, "magnetic_order": "antiferromagnetic"}, "notes_on_the_results": {"notes": ["The gap of these bands, 0.75 eV, is well under HSE06's, 1.92, so their edges may be other states than the real ones, or have other shapes.", "The remaining notes are on the crystal's structure and ground state.", "Another structure of this formula, one built by analogy with a form of SrUO₄, in space group Pbcm, lies 9 meV per atom below the crystal.", "Without a U, the gap in r²SCAN of a compound with moments on an open d shell can be several times too narrow."], "on_the_method": {"known_error": "We have no test on magnets or on bands as narrow as its holes', whose masses depend strongly on the functional, and whose real carriers often hop as small polarons."}}, "run_times": {"this_property": ["r²SCAN single point with band energies, 5 runs (12 atoms, 200 k-points, spin-polarised): from 27 s (bands at 173 k-points) to 36 s (bands at 320 k-points) on 16 vCPUs, summing to 2.8 min.", "BoltzTraP2, band interpolation and Boltzmann transport (12 atoms, 12 bands, 524 irreducible k-points): 9 s on 4 vCPUs (Intel Xeon).", "Together these used 45 vCPU-minutes."]}}